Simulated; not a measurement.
{"reaction": "Al(iPr)Cl2 → AlCl2 + iPr", "what": "Loss of iPr from dichloro(isopropyl)aluminium as a radical, in the gas", "ligands": {"iPr": "isopropyl"}, "about": "Each species is calculated as one uncharged molecule in vacuum, in its lowest form found, whatever its form in a real solid, liquid or vapour. Molecules are chosen to fill series, and some have never been made.", "series": ["Loss of iPr from M(iPr)Cl2 as a radical, in the gas", "Loss of X from AlCl2X as a radical, in the gas", "Loss of iPr from Al(iPr)Z2 as a radical, in the gas"], "method": {"program": "The DFT code, in Gaussian basis sets, with all electrons and scalar relativity (X2C).", "structures": "Shapes, conformers and spins were searched with the learned potential OrbMol-v2. The lowest few of each spin were then relaxed in PBE0-D3(BJ), which also gave the harmonic vibrations. That used x2c-TZVPPall on C and H, and the energies' basis on other atoms.", "energies": "Single points on those structures, each with a search for lower electronic states, in x2c-TZVPPall (quadruple zeta from K on) with added diffuse functions, and with no counterpoise correction. Open shells are unrestricted, and so is a singlet where that lowers it. Each species has the spin that is lowest in ωB97M-V, which is the main method. ωB97M(2) is a double hybrid.", "CCSD(T)": "On restricted Hartree–Fock orbitals, in x2c-TZVPPall, plus MP2's change on going to x2c-QZVPPall with added diffuse functions. Hf to Hg instead have cc-pwCVTZ-PP and cc-pwCVQZ-PP, with core potentials. The valence is correlated, with any shells just under it, and the rest is frozen. It isn't extrapolated to a complete basis.", "thermal_terms": "An ideal gas at 1 bar, of rigid rotors with PBE0-D3(BJ)'s unscaled harmonic vibrations. The entropy of modes under about 100 cm⁻¹ is damped by Grimme's formula. Only one conformer counts, so entropies and free energies of floppy molecules are rough. All the methods share these terms, and the spin–orbit shift.", "charges_and_bond_orders": "Intrinsic charges and spin populations come from the DFT code's own form of intrinsic atomic orbitals, and bond orders are Wiberg–Mayer indices in similar orbitals.", "spin_orbit_coupling": "Only degenerate radicals' first-order lowering is counted, from their PBE0 orbitals, or for a free atom from the DFT code's built-in PBE atom."}, "check_against_measurements": "This reaction counts as unchecked, as the check had too few cases like it. On 36 measured main-group bond enthalpies (nearly all to H, halogens or alkyls, and none of them to Ga or In), ωB97M-V is off by a mean of 10 kJ/mol (3.1%), and passes the marks that were set beforehand.", "check_of_the_search": "Of 139 random reactions that were searched again, with 2.5 times the effort and other random starts, 0 of 263 species and 2 of 32 saddles came out over 4 kJ/mol lower. The largest fall in a barrier was 41 kJ/mol (13%). The reaction enthalpies moved by a mean of 0.1 kJ/mol (0.04%). That leaves out 1 whose repeat hadn't ended.", "products_less_reactants": {"enthalpy_at_298_K_kJ_per_mol": {"ωB97M-V": 313.7, "PBE0-D3(BJ)": 288.3, "r²SCAN-D4": 273.1, "ωB97M(2)": 311.7, "CCSD(T)": 309.0}, "agreement": "The 5 values agree on its sign. They span 41 kJ/mol, or 13% of ωB97M-V's.", "its_parts_kJ_per_mol": {"ωB97M-V electronic energy": 325.7, "spin–orbit shift": 0.0, "PBE0-D3(BJ) zero-point energy": -14.7, "heating to 298 K": 2.7}, "PBE0-D3(BJ)_entropy_at_298_K_J_per_mol_K": 179, "ωB97M-V_Gibbs_energy_at_1_bar_kJ_per_mol": {"298 K": 260, "500 K": 223, "700 K": 186}, "D3(BJ)_dispersion's_part_of_PBE0's_value_kJ_per_mol": 11.2}, "the_broken_bond_in_PBE0-D3(BJ)": {"ligand": "iPr", "distances_Å": {"Al–C": 1.95}, "bond_order": 0.8, "relaxed_force_constant_N_per_m": 224, "ligand's_intrinsic_charge_e": -0.31, "ligand's_Bader_charge_e": -0.68, "electronic_energy_to_part_the_unrelaxed_fragments_kJ_per_mol": 337, "their_relaxation_afterwards_kJ_per_mol": {"the rest": 0, "the ligand": -38}}, "ceilings_on_the_rate": {"method": "A rough ceiling, as no path was searched: the equilibrium constant, times the rate at which the two products would rejoin if every collision of hard spheres 5 Å across did so, and at most kT/h. A barrier to rejoining, a change of spin or the need to line up makes the real rate lower, perhaps by powers of ten. It's the forward rate alone, in the high-pressure limit, so a small molecule at a reactor's pressure can be far slower, and a surface far faster. The rates aren't checked against measurements, and an error of 10 kJ/mol changes one 8-fold at 300 °C. The methods share their entropies, whose error can be tenfold too, and isn't in the spread.", "200 °C": {"log10_of_the_rate_per_s": {"ωB97M-V": -15.3, "PBE0-D3(BJ)": -12.5, "r²SCAN-D4": -10.8, "ωB97M(2)": -15.1, "CCSD(T)": -14.8}, "spread_across_methods_in_powers_of_ten": 4.5, "in_ωB97M-V": {"set_by": "the products' parting", "ΔH_kJ_per_mol": 313, "log10_of_the_prefactor_of_exp(−ΔH/RT)_per_s": 19.2}}, "300 °C": {"log10_of_the_rate_per_s": {"ωB97M-V": -9.3, "PBE0-D3(BJ)": -7.0, "r²SCAN-D4": -5.6, "ωB97M(2)": -9.1, "CCSD(T)": -8.9}, "spread_across_methods_in_powers_of_ten": 3.7, "in_ωB97M-V": {"set_by": "the products' parting", "ΔH_kJ_per_mol": 312, "log10_of_the_prefactor_of_exp(−ΔH/RT)_per_s": 19.1}}, "400 °C": {"log10_of_the_rate_per_s": {"ωB97M-V": -5.1, "PBE0-D3(BJ)": -3.1, "r²SCAN-D4": -1.9, "ωB97M(2)": -4.9, "CCSD(T)": -4.7}, "spread_across_methods_in_powers_of_ten": 3.1, "in_ωB97M-V": {"set_by": "the products' parting", "ΔH_kJ_per_mol": 311, "log10_of_the_prefactor_of_exp(−ΔH/RT)_per_s": 19.0}}}, "species": [{"species": "Al(iPr)Cl2", "name": "dichloro(isopropyl)aluminium", "formula": "C3H7AlCl2", "spin": "singlet", "starts_relaxed": {"by the learned potential": 24, "by DFT, until clearly higher": 1}, "in_PBE0-D3(BJ)": {"bonds_to_the_centre": [{"ligand": "iPr", "count": 1, "distances_Å": {"Al–C": 1.95}, "bond_order": 0.8, "relaxed_force_constant_N_per_m": 224, "ligand's_intrinsic_charge_e": -0.31}, {"ligand": "Cl", "count": 2, "distances_Å": {"Al–Cl": 2.093}, "bond_order": 0.96, "relaxed_force_constant_N_per_m": 254, "ligand's_intrinsic_charge_e": -0.36}], "angles_degrees": {"C–Al–Cl": [121, 122], "Cl–Al–Cl": [117]}, "centre's_charge_e": {"intrinsic": 1.04, "Bader": 2.32}, "dipole_moment_D": 2.22, "highest_filled_level_eV": -7.92, "orbital_gap_eV": 6.88, "zero_point_energy_kJ_per_mol": 252.8, "entropy_at_298_K_J_per_mol_K": 397, "strongest_harmonic_infrared_bands_[cm⁻¹,km/mol]": [[590, 184], [631, 82], [3028, 73], [3091, 49], [3118, 37]], "atoms_Å": "Al 0.000 0.000 0.000; C -0.821 -1.508 2.329; C -1.217 -1.247 0.876; C -1.396 -2.544 0.091; H 0.129 -2.045 2.394; H -0.715 -0.586 2.903; H -1.574 -2.127 2.828; H -2.182 -0.719 0.883; H -0.467 -3.119 0.052; H -1.709 -2.367 -0.940; H -2.149 -3.181 0.565; Cl 0.457 -0.144 -2.037; Cl 0.893 1.574 1.052"}}, {"species": "AlCl2", "name": "aluminium dichloride", "formula": "AlCl2", "spin": "doublet", "⟨S²⟩_in_ωB97M-V": 0.751, "starts_relaxed": {"by the learned potential": 8, "by DFT, until clearly higher": 3}, "in_PBE0-D3(BJ)": {"bonds_to_the_centre": [{"ligand": "Cl", "count": 2, "distances_Å": {"Al–Cl": 2.101}, "bond_order": 1.0, "relaxed_force_constant_N_per_m": 241, "ligand's_intrinsic_charge_e": -0.36}], "angles_degrees": {"Cl–Al–Cl": [119]}, "centre's_charge_e": {"intrinsic": 0.72, "Bader": 1.63}, "centre's_intrinsic_spin_population": 0.83, "dipole_moment_D": 1.49, "highest_filled_level_eV": -6.72, "orbital_gap_eV": 3.38, "zero_point_energy_kJ_per_mol": 7.0, "entropy_at_298_K_J_per_mol_K": 290, "strongest_harmonic_infrared_bands_[cm⁻¹,km/mol]": [[144, 7], [456, 46], [571, 169]], "atoms_Å": "Al 0.000 0.000 0.000; Cl 0.997 0.455 -1.792; Cl 0.917 -1.303 1.369"}}, {"species": "iPr", "name": "isopropyl radical", "formula": "C3H7", "smiles": "C[CH]C", "spin": "doublet", "⟨S²⟩_in_ωB97M-V": 0.754}], "run_times": ["search over shapes, conformers and spins, with the learned potential OrbMol-v2, 3 runs (3 to 13 atoms): 9 to 37 s each on 4 vCPUs (AMD EPYC, Intel Xeon).", "PBE0-D3(BJ) relaxations and vibrations, in the DFT code, 3 runs (3 to 13 atoms): 15 to 133 s each on 4 vCPUs (AMD EPYC).", "single points in four functionals, with PBE0's charges and bond orders, in the DFT code, 3 runs (3 to 13 atoms): 10 to 118 s each on 4 vCPUs (AMD EPYC).", "CCSD(T) in a triple-zeta basis, and MP2 in a quadruple-zeta one, in the DFT code (13 atoms): 57 s on 16 vCPUs (AMD EPYC).", "CCSD(T) in a triple-zeta basis, and MP2 in a quadruple-zeta one, in the DFT code (3 atoms): 8 s on 4 vCPUs (AMD EPYC).", "CCSD(T) in a triple-zeta basis, and MP2 in a quadruple-zeta one, in the DFT code (10 atoms): 24 s on 8 vCPUs (AMD EPYC).", "PBE0-D3(BJ) single points of the two unrelaxed fragments, in the DFT code (3 atoms): 8 s on 4 vCPUs (AMD EPYC)."]}